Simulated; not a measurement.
{"formula": "Sc2HfNiIr2Al3", "space_group": "Amm2", "property": "Bader charges", "method": {"name": "r²SCAN, with Bader's analysis of the density", "program": "our DFT code", "known_error": "In our tests on over 100 crystals, our DFT code's and VASP's mean charges of an element differed by 0.01 e in the median, and by about 0.3 e at most, in perchlorates, where our DFT code's match a calculation with all the electrons."}, "notes": ["A Bader charge is not an oxidation state: in a salt it's usually smaller, and in an alloy it also counts how the atoms share the space.", "Our own script averages the atoms' charges, and gives any maximum of the density on a bond between two like atoms of a non-metal or metalloid to those atoms.", "Electrons between the atoms, as in an electride, count as an atom's unless the density has a maximum there.", "The values leave out spin–orbit coupling."], "values": {"mean_charges_e": {"Sc": 1.6, "Hf": 1.68, "Ni": -3.12, "Ir": -2.97, "Al": 1.39}, "mean_basin_volumes_Å3": {"Sc": 10.4, "Hf": 13.4, "Ni": 26.0, "Ir": 30.1, "Al": 9.4}}, "structure": {"cell": {"a": 3.544, "b": 11.952, "c": 7.014}, "sites": [["Sc", "4d", 0, 0.2036, 0], ["Hf", "2a", 0, 0, 0.3931], ["Ni", "2a", 0, 0, 0.7897], ["Ir", "4e", 0.5, 0.1627, 0.2978], ["Al", "2b", 0.5, 0, 0.0373], ["Al", "4e", 0.5, 0.124, 0.6758]], "relaxed_in": "r²SCAN", "starting_structure": "a calculated one from the Open Quantum Materials Database"}, "ground_state": {"method": "r²SCAN", "program": "our DFT code", "energy_above_hull_meV_per_atom": 60, "magnetic_order": "none"}, "run_times": {"this_property": ["Our DFT code, r²SCAN single point with Bader charges (9 atoms, 600 k-points): 48 s on 4 vCPUs (AMD EPYC)."]}}